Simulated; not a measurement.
{"formula": "Sc5S6", "space_group": "C2/m", "property": "surface energy and work function", "of": {"face": "(0 0 1)", "termination": "half a plane of Sc, with 3 S at 1.50 Å beneath it as cut"}, "method": {"name": "r²SCAN on a slab", "program": "dft", "known_error": "In our r²SCAN tests, work functions were 0.2 eV too low on average and up to 0.7 (37 faces of 16 crystals), and five elements' mean surface energies within 21% of measurement; compounds' are untested."}, "notes": ["The surface stress is rough: in our test on one face of a metal, it went from 0.8 to 1.9 N/m with the mesh and the thickness.", "The cut leaves half of one plane on each side, and a face that ends in a whole plane can have very different values.", "The cut breaks 17.1 Sc–S (2.57 to 2.60 Å) bonds per nm², for the two new faces together.", "The slab is bare and stoichiometric. A learned potential (PET-OMat) chose its cut and starting positions, from which r²SCAN relaxed it. A reconstruction may have been missed, and no other thickness was tried."], "structure": {"cell": {"a": 6.364, "b": 11.001, "c": 6.349, "beta": 109.54}, "sites": [["Sc", "2a", 0, 0, 0], ["Sc", "4g", 0, 0.3371, 0], ["Sc", "4h", 0, 0.1655, 0.5], ["S", "4i", 0.2494, 0, 0.7471], ["S", "8j", 0.2488, 0.1674, 0.2485]], "relaxed_in": "r²SCAN", "starting_structure": "a calculated one from the Alexandria database", "slab": {"atoms": 22, "thickness_A": 12.0, "surface_cell": {"a": 6.35, "b": 6.35, "gamma": 119.9}}}, "values": {"surface_energy_J_per_m2": 1.18, "work_function_eV": 1.94, "tensile_surface_stress_averaged_over_directions_N_per_m": -0.4, "outer_atoms_move_out_from_slab_middle_A": {"Sc": -0.48}}, "ground_state": {"method": "r²SCAN", "program": "dft", "energy_above_hull_meV_per_atom": 0, "magnetic_order": "none"}, "run_times": {"this_property": ["The learned potential PET-OMat, first guess at the structure, which DFT may not use (11 atoms): 9 s on 4 vCPUs (AMD EPYC).", "The learned potential PET-OMat, screening and relaxations of candidate slabs, 3 runs (at most 112 atoms): from 28 s (1 face) to 5.2 min (17 faces) on 16 vCPUs, summing to 7.1 min.", "r²SCAN relaxation in a fixed cell, 3 runs (cell with vacuum): from 26 s (22 atoms, 36 k-points, 4 steps) to 46 s (44 atoms, 20 k-points, 5 steps) on 16 vCPUs (AMD EPYC), summing to 1.7 min.", "r²SCAN single point, 5 runs: from 16 s (11 atoms, 891 k-points) to 47 s (44 atoms, 42 k-points, cell with vacuum) on 16 vCPUs (AMD EPYC), summing to 2.6 min.", "r²SCAN single point (11 atoms, 1,050 k-points): 77 s on 4 vCPUs (AMD EPYC 9R45).", "Together these used 3.1 vCPU-hours.", "These runs were for 3 cuts of its faces together."]}}